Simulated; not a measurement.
{"material": "amorphous SiO₂/largely crystalline HfO₂ with an oxide layer of 75% Zr and 25% Sr", "family": "dipole layers between amorphous silica and largely crystalline hafnia", "design": {"dopant": "Sr", "codopant": "Zr", "share": 75}, "added_cations_1e14_per_cm2": {"Sr": 1.81, "Zr": 5.44}, "method": "Learned potentials made this structure. NEP89 quenched the two films, and PET-MAD relaxed them, and then, with every mass set to 25 u, melted the middle of the stack at 5000 K, held it at 3200 K for 4.5 ps, cooled it to 1400 K in 9 ps and then to 100 K, and relaxed it. r²SCAN at 500 eV (PAW, Γ point, dipole correction) then relaxed it for up to 12 steps, towards 0.12 eV/Å. Atoms tagged 0 stayed where the potentials put them, and those tagged 2 moved as one body. The undoped stacks' and crystalline oxides' values were calculated beforehand in the DFT code, with the same PAW files. A threshold shift is the vacuum step of a blank, which is the same stack with a layer of HfO₂, less this stack's.", "check_against_measurements": "This method missed its check: for six elements, differences between mean shifts were 0.32 V off, where 0.25 was allowed and predicting no change gives 0.44. That supports a large change's direction, and not its size. The other quantities are unchecked. Measured with Sr alone, in other stacks: the most negative of five caps of unknown dose (Kirsch et al., Applied Physics Letters, 2008), whose shifts were 0.25 to 0.6 V in size (Sivasubramani et al., VLSI Symposium 2007). No measured shift was compared for Zr.", "limits": "There is no silicon channel, gate metal or fixed charge, and the layer was put at the interface by hand. The potentials have no explicit long-range electrostatics. PET-MAD's energies favour large dipoles more than r²SCAN's do, so it probably exaggerates differences between layers. The slab's free faces can set its gap. The melt's height is fixed by an assumed volume for each oxide, which the added thickness mostly repeats.", "note": "This is one small glass. Its step scatters from glass to glass by 0.6 to 1.2 V, depending on the layer, so only the mean of many is a prediction. A state's shares are as the DFT code divides it among the atoms, and another division would give other shares.", "zero_of_the_shifts": "The blank only adds HfO₂ to HfO₂, which should shift nothing, yet its vacuum step lies 0.26 ± 0.05 V from that of the stack with no layer, for an unknown cause. So the zero of these shifts is unsure by about that much, and those from the blank were mostly more negative than the measured ones.", "threshold_shift_of_all_cells_V": {"mean": -0.429, "standard_error": 0.064, "cells": 127, "mean_from_the_stack_with_no_layer": -0.161}, "r2SCAN": {"vacuum_step_hafnia_less_silica_eV": -1.108, "slab_gap_eV": 4.242, "highest_filled_state_shares": {"O": 0.95, "Si": 0.04, "Hf": 0.0, "Sr": 0.02, "Zr": 0.0}, "lowest_empty_state_shares": {"O": 0.4, "Si": 0.0, "Hf": 0.58, "Sr": 0.0, "Zr": 0.02}, "threshold_shift_V": 0.092, "largest_force_left_eV_per_angstrom": 0.245, "dopants": {"Sr": {"effective_coordination_number": 3.67, "oxygen_bond_angstrom": 2.426, "share_of_its_oxygens_on_Si": 0.75, "share_of_its_oxygens_on_Hf": 0.12}, "Zr": {"effective_coordination_number": 5.72, "oxygen_bond_angstrom": 2.104, "share_of_its_oxygens_on_Si": 0.36, "share_of_its_oxygens_on_Hf": 0.61}}, "Si_O_Si_bridges": 42, "oxygens_on_one_Si": 12, "O_O_bonds": 0}, "structure_from_the_learned_potentials": {"cell_angstrom": [10.5, 10.5, 29.0], "elements": "O Si O O O Si Si Si Si O O Si O O O O Si O O O O O O Si O Si O O O O O Si O O O O Si O O Si O O Si O Si Si O O O Si Si Si Si O Si Si O Si O O O Si Si O O O O O O O O O O Hf O O O Hf Hf Hf O O O Hf O O O O Hf Hf Hf Hf O Hf Hf O O O O O Hf Hf O O O Hf Hf Hf O O O O O O O Hf O O O O O O O Hf O O Hf Hf Hf O O Hf O O O O Hf O O O O O O Hf O O Sr O Zr O O Zr Zr Zr O O O Zr O O O O O Zr Sr O", "tags": "1001110111111100000110001101011101111010101110000101000111010000011100012222111221212111111121221122212122212222111211122112121221112211221122121111111111111111111111", "positions_angstrom": [[1.874, 9.93, 12.114], [4.524, 10.298, 5.712], [1.972, 4.996, 6.258], [3.223, 10.201, 9.853], [2.005, 3.817, 10.518], [1.121, 4.507, 11.703], [3.104, 3.962, 6.829], [8.618, 5.206, 13.898], [6.732, 10.094, 10.362], [1.135, 8.695, 9.904], [8.577, 6.203, 12.579], [2.035, 9.705, 13.73], [1.44, 2.394, 15.377], [7.182, 3.092, 10.317], [4.598, 0.019, 7.35], [3.506, 0.895, 5.049], [0.924, 6.164, 6.724], [7.426, 4.479, 6.106], [9.435, 8.549, 8.422], [9.931, 5.763, 14.618], [5.917, 0.967, 10.884], [1.912, 10.171, 6.654], [0.801, 6.593, 8.293], [9.848, 1.529, 6.057], [9.767, 7.094, 10.47], [9.0, 5.834, 11.086], [3.828, 8.836, 5.488], [10.076, 4.606, 11.192], [4.62, 3.964, 6.161], [1.85, 5.026, 15.476], [4.007, 5.509, 10.726], [0.066, 7.709, 9.227], [3.237, 8.404, 8.007], [5.678, 3.044, 12.554], [4.046, 6.15, 13.319], [1.265, 3.715, 13.106], [2.392, 9.166, 10.796], [7.57, 10.186, 7.306], [9.671, 1.345, 15.922], [2.565, 8.672, 6.532], [0.607, 10.418, 14.232], [9.697, 3.078, 6.463], [5.806, 2.586, 11.005], [7.034, 9.371, 11.754], [3.311, 6.442, 11.885], [2.15, 1.126, 5.932], [9.974, 0.565, 7.37], [9.91, 5.659, 6.34], [6.497, 2.114, 6.693], [3.456, 4.226, 9.885], [7.138, 0.727, 6.122], [0.672, 0.948, 15.567], [8.919, 4.444, 6.811], [8.658, 4.427, 8.43], [4.135, 9.626, 8.635], [7.338, 4.352, 9.337], [5.61, 9.367, 9.376], [2.016, 3.679, 14.565], [6.092, 4.233, 8.308], [3.273, 0.067, 14.327], [2.488, 2.455, 6.828], [8.942, 10.105, 8.188], [6.124, 3.7, 6.764], [1.508, 7.546, 6.05], [8.492, 1.073, 5.277], [7.588, 5.617, 10.305], [8.206, 10.477, 9.641], [1.736, 6.004, 11.931], [3.309, 4.565, 8.294], [6.03, 0.002, 5.176], [0.724, 1.404, 5.2], [4.487, 3.008, 10.151], [3.562, 2.735, 22.133], [5.312, 3.852, 22.414], [0.065, 5.262, 21.932], [5.305, 5.223, 23.883], [1.835, 6.599, 20.045], [7.106, 0.154, 19.806], [6.857, 5.453, 19.86], [7.064, 1.269, 23.524], [7.062, 0.012, 21.942], [3.501, 9.436, 18.34], [1.811, 10.473, 23.896], [5.389, 2.535, 17.664], [7.059, 7.986, 22.125], [8.738, 6.945, 16.676], [1.806, 9.384, 20.244], [1.897, 1.405, 20.076], [1.747, 8.02, 18.597], [3.599, 0.314, 19.822], [0.063, 5.472, 19.863], [0.059, 5.8, 16.496], [3.55, 5.263, 21.932], [8.948, 2.922, 18.356], [8.815, 3.851, 22.417], [8.808, 5.226, 23.884], [10.435, 9.298, 18.373], [5.484, 1.364, 19.422], [8.817, 10.473, 23.894], [5.312, 10.474, 23.897], [5.309, 9.104, 22.424], [3.624, 5.403, 19.768], [3.559, 0.011, 21.94], [3.701, 3.979, 18.26], [0.064, 2.736, 22.135], [3.555, 6.514, 23.518], [1.812, 3.853, 22.421], [0.037, 0.244, 19.774], [0.064, 0.013, 21.936], [0.058, 7.987, 22.128], [5.316, 2.416, 23.944], [1.804, 7.666, 23.947], [8.816, 4.236, 16.667], [8.651, 6.586, 19.933], [5.256, 9.396, 20.26], [3.563, 1.266, 23.524], [8.893, 4.063, 20.099], [0.412, 4.36, 18.112], [4.422, 8.518, 16.205], [1.815, 2.416, 23.951], [5.31, 7.663, 23.946], [7.161, 5.685, 14.507], [6.231, 3.496, 15.712], [7.057, 6.516, 23.513], [4.944, 5.734, 15.81], [7.055, 5.262, 21.928], [5.191, 8.106, 18.572], [8.81, 9.104, 22.42], [0.064, 1.265, 23.524], [0.142, 1.811, 18.367], [1.565, 7.314, 16.588], [8.736, 8.011, 18.5], [7.066, 2.737, 22.13], [8.805, 7.666, 23.945], [7.029, 9.292, 18.312], [1.83, 4.088, 20.262], [1.808, 9.104, 22.421], [3.557, 7.987, 22.134], [3.439, 1.495, 18.0], [5.273, 4.197, 20.388], [1.809, 5.224, 23.894], [8.813, 2.416, 23.951], [8.786, 9.347, 20.302], [0.058, 6.518, 23.518], [0.022, 6.842, 18.389], [8.519, 3.592, 13.866], [8.773, 9.219, 13.322], [3.599, 3.458, 14.356], [7.101, 5.472, 16.575], [5.244, 6.722, 20.098], [3.567, 6.864, 18.216], [1.936, 2.849, 18.61], [3.637, 10.447, 16.41], [7.955, 2.19, 15.299], [7.578, 0.629, 14.226], [5.182, 1.144, 16.179], [1.611, 0.112, 16.566], [3.281, 6.957, 15.514], [7.448, 1.873, 17.461], [6.719, 6.777, 18.127], [3.36, 7.966, 11.315], [8.702, 1.356, 19.814], [2.301, 8.175, 14.122], [5.259, 4.498, 14.156], [5.433, 0.503, 13.332], [6.729, 4.2, 18.256]]}, "structure_after_r2SCAN": {"cell_angstrom": [10.5, 10.5, 29.0], "elements": "O Si O O O Si Si Si Si O O Si O O O O Si O O O O O O Si O Si O O O O O Si O O O O Si O O Si O O Si O Si Si O O O Si Si Si Si O Si Si O Si O O O Si Si O O O O O O O O O O Hf O O O Hf Hf Hf O O O Hf O O O O Hf Hf Hf Hf O Hf Hf O O O O O Hf Hf O O O Hf Hf Hf O O O O O O O Hf O O O O O O O Hf O O Hf Hf Hf O O Hf O O O O Hf O O O O O O Hf O O Sr O Zr O O Zr Zr Zr O O O Zr O O O O O Zr Sr O", "tags": "1001110111111100000110001101011101111010101110000101000111010000011100012222111221212111111121221122212122212222111211122112121221112211221122121111111111111111111111", "positions_angstrom": [[1.878, 9.881, 12.081], [4.524, 10.298, 5.712], [1.972, 4.996, 6.258], [3.197, 10.177, 9.847], [1.926, 3.704, 10.44], [0.964, 4.416, 11.556], [3.104, 3.962, 6.829], [8.288, 5.004, 13.823], [6.744, 10.08, 10.372], [1.094, 8.675, 9.888], [8.392, 6.006, 12.537], [1.732, 9.492, 13.655], [0.985, 2.214, 15.169], [7.149, 3.111, 10.328], [4.598, 0.019, 7.35], [3.506, 0.895, 5.049], [0.924, 6.164, 6.724], [7.426, 4.479, 6.106], [9.435, 8.549, 8.422], [9.58, 5.484, 14.631], [5.936, 0.944, 10.98], [1.912, 10.171, 6.654], [0.801, 6.593, 8.293], [9.848, 1.529, 6.057], [9.712, 7.062, 10.475], [8.897, 5.813, 11.043], [3.828, 8.836, 5.488], [9.937, 4.546, 11.024], [4.62, 3.964, 6.161], [1.545, 4.814, 15.41], [3.923, 5.386, 10.753], [0.024, 7.68, 9.24], [3.237, 8.404, 8.007], [5.469, 3.146, 12.453], [3.748, 6.053, 13.308], [0.996, 3.632, 12.966], [2.36, 9.118, 10.754], [7.57, 10.186, 7.306], [9.193, 0.961, 15.587], [2.565, 8.672, 6.532], [0.288, 10.204, 14.047], [9.697, 3.078, 6.463], [5.767, 2.559, 10.963], [7.1, 9.217, 11.645], [3.14, 6.35, 11.818], [2.15, 1.126, 5.932], [9.974, 0.565, 7.37], [9.91, 5.659, 6.34], [6.497, 2.114, 6.693], [3.399, 4.128, 9.862], [7.138, 0.727, 6.122], [0.256, 0.751, 15.368], [8.919, 4.444, 6.811], [8.658, 4.427, 8.43], [4.135, 9.626, 8.635], [7.327, 4.354, 9.324], [5.597, 9.395, 9.372], [1.688, 3.501, 14.443], [6.092, 4.233, 8.308], [2.883, -0.167, 14.411], [2.488, 2.455, 6.828], [8.942, 10.105, 8.188], [6.124, 3.7, 6.764], [1.508, 7.546, 6.05], [8.492, 1.073, 5.277], [7.498, 5.667, 10.223], [8.193, 10.526, 9.615], [1.573, 5.915, 11.775], [3.309, 4.565, 8.294], [6.03, 0.002, 5.176], [0.724, 1.404, 5.2], [4.441, 2.901, 10.065], [3.021, 2.51, 22.096], [4.771, 3.626, 22.378], [-0.476, 5.036, 21.896], [4.765, 4.997, 23.846], [1.32, 6.376, 20.03], [6.562, -0.096, 19.778], [6.333, 5.243, 19.825], [6.524, 1.043, 23.487], [6.522, -0.213, 21.905], [2.953, 9.21, 18.343], [1.27, 10.247, 23.859], [4.865, 2.355, 17.675], [6.519, 7.76, 22.088], [8.288, 6.687, 16.645], [1.262, 9.161, 20.212], [1.32, 1.173, 20.044], [1.235, 7.796, 18.585], [3.048, 0.091, 19.808], [-0.452, 5.254, 19.834], [-0.353, 5.594, 16.483], [3.01, 5.037, 21.896], [8.365, 2.71, 18.354], [8.275, 3.625, 22.38], [8.268, 5.0, 23.847], [9.914, 9.097, 18.317], [4.98, 1.144, 19.372], [8.277, 10.248, 23.857], [4.772, 10.248, 23.86], [4.769, 8.878, 22.387], [3.095, 5.174, 19.73], [3.018, -0.214, 21.903], [3.169, 3.753, 18.222], [-0.476, 2.51, 22.098], [3.015, 6.288, 23.481], [1.272, 3.628, 22.384], [-0.517, 0.029, 19.722], [-0.477, -0.212, 21.899], [-0.482, 7.762, 22.091], [4.775, 2.19, 23.907], [1.264, 7.441, 23.911], [8.347, 3.962, 16.62], [8.131, 6.363, 19.889], [4.728, 9.178, 20.216], [3.023, 1.041, 23.487], [8.37, 3.85, 20.087], [-0.052, 4.174, 18.073], [3.948, 8.307, 16.275], [1.274, 2.19, 23.914], [4.769, 7.438, 23.909], [6.826, 5.497, 14.422], [5.789, 3.36, 15.628], [6.516, 6.291, 23.476], [4.578, 5.609, 15.769], [6.514, 5.036, 21.892], [4.67, 7.873, 18.508], [8.27, 8.878, 22.383], [-0.476, 1.039, 23.487], [-0.428, 1.601, 18.286], [1.092, 7.111, 16.545], [8.221, 7.788, 18.462], [6.526, 2.511, 22.093], [8.265, 7.44, 23.908], [6.504, 9.069, 18.261], [1.296, 3.856, 20.232], [1.267, 8.878, 22.384], [3.017, 7.761, 22.097], [2.896, 1.271, 18.033], [4.75, 3.966, 20.334], [1.268, 4.998, 23.858], [8.273, 2.191, 23.914], [8.255, 9.113, 20.252], [-0.482, 6.292, 23.481], [-0.48, 6.646, 18.38], [8.163, 3.399, 13.779], [8.294, 9.414, 13.592], [3.275, 3.218, 14.199], [6.656, 5.267, 16.518], [4.72, 6.498, 20.048], [3.038, 6.624, 18.187], [1.379, 2.611, 18.584], [3.14, 10.253, 16.451], [7.519, 2.094, 15.253], [6.825, 0.673, 14.182], [4.585, 1.06, 16.176], [1.124, -0.028, 16.469], [2.849, 6.763, 15.491], [6.95, 1.667, 17.377], [6.225, 6.561, 18.083], [3.274, 7.868, 11.259], [8.145, 1.129, 19.776], [1.923, 7.956, 14.044], [4.908, 4.431, 14.065], [4.671, 0.907, 13.376], [6.266, 3.983, 18.22]]}, "run_times": ["melt and quench of 2 cells with the learned potential PET-MAD, 64 runs (166 atoms): 2,000 to 5,212 s each on 4 vCPUs (AMD EPYC, Intel Xeon).", "r²SCAN relaxation, 128 runs (166 atoms): 101 to 847 s each on 16 vCPUs (AMD EPYC, Intel Xeon).", "HSE06 single point, 4 runs (166 atoms): 490 to 643 s each on 16 vCPUs (AMD EPYC)."]}